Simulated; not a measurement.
{"formula": "Co3Pt", "space_group": "Pm-3m", "property": "magnetic ground state among collinear orders", "method": {"name": "r²SCAN", "program": "dft", "known_error": "On metals of V to Ni other than oxides and halides in our tests, it told rightly whether a magnet has a net moment or is an antiferromagnet in 82 of 96, made strong magnets' net moments 14% too large on average, and gave moments to 13 of 22 that have no magnetic order. Its competing phases and elements may have used any of our builds. Put on one zero, their energies agreed within 0.13 meV per atom in nine of ten, but about one magnetic run in fifty ended in another state."}, "notes": ["The moments are spins alone, and a site's is that within a sphere whose radius is about 0.4 of its atom's shortest bond.", "The values with spin–orbit coupling rest on a further run, with no atom moved and the spins started along c. All the others leave it out.", "Moments that are too large can reverse the polarisation's sign, as they do in iron.", "r²SCAN puts the magnetic metals Cr, Fe and Co too low in energy beside many of their compounds, so one that has been made can seem unstable, most of all where that element is among its competing phases.", "In our tests r²SCAN made most magnetic metals' net moments too large, a few by over half. A weak moment can be several times too large, and even a large one may not be real."], "caution": "Some of these results are doubtful; see the notes after them.", "structure": {"cell": {"a": 3.655}, "sites": [["Co", "3c", 0, 0.5, 0.5], ["Pt", "1a", 0, 0, 0]], "relaxed_in": "r²SCAN", "starting_structure": "a calculated one from the Alexandria database"}, "values": {"magnetic_order": "ferromagnetic", "kind_of_order_is_decided_in_this_method": true, "net_moment_μB_per_formula_unit": 6.38, "magnetisation_T": 1.52, "site_moments_μB": {"Co": 2.12, "Pt": 0.36}, "spin_polarisation_at_fermi_level_percent": -67, "with_spin_orbit": {"sizes_of_spin_moments_μB": {"Co": 2.12, "Pt": 0.36}, "net_spin_moment_μB_per_formula_unit": 6.38}, "without_it_on_the_same_k_points": {"sizes_of_spin_moments_μB": {"Co": 2.12, "Pt": 0.36}, "net_spin_moment_μB_per_formula_unit": 6.4}, "list_of_orders": [{"order": "parallel spins", "energy_meV_per_magnetic_atom": 0}, {"order": "spins opposed in 1/4 of the Co–Co pairs at 2.58 Å and half at 3.65 Å", "energy_meV_per_magnetic_atom": 188}, {"order": "spins opposed in 1/3 of the Co–Co pairs at 2.58 Å and 1/3 at 3.65 Å", "energy_meV_per_magnetic_atom": 198}, {"order": "spins opposed in half of the Co–Co pairs at 2.58 Å and 2/3 at 3.65 Å", "energy_meV_per_magnetic_atom": 257}]}, "measured": ["Measured on Co3Pt (phase not stated): saturation magnetisation 1.382 T (chemically ordered).", "Measured on Co3Pt (hexagonal, P63/mmc): saturation magnetisation 1.382 T."], "ground_state": {"method": "r²SCAN", "program": "dft", "energy_above_hull_meV_per_atom": 33}, "notes_on_the_results": {"notes": ["By their coarse meshes of k-points, the list's energies can be several meV off.", "The polarisation is averaged over about 0.1 eV, and is negative since it favours the minority spin.", "The crystal lies 33 meV per atom above another structure of this formula, one from the Materials Project in space group P6_3/mmc.", "This is the lowest state found from nine collinear starts. The list's distances and energies, per Co, are from rougher runs with fewer k-points, on the structure relaxed from parallel spins. With the two compared states relaxed and with the full k-points, the best other state of short period (spins opposed in 1/3 of the pairs at 2.58 Å and 1/3 at 3.65 Å) lies 165 meV per Co higher. An order that turns over less often, as with two layers up and two down, or unevenly, as with one spin in four, lies closer to parallel spins, at +148 meV per Co with the full k-points, but isn't counted as the best other state. The list leaves out further states, from +282 up."]}}